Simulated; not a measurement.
{"series": "Core levels after a step on bare W(110): M(C₅H₅)₂ dissociates at its bond to Cp", "what_changes": "the central atom M", "about": "These values are gathered from the members' own records, and the series may have further members that aren't given here. A pair of members is compared in the methods that have both. The methods disagree on it if two put it in opposite orders, each by more than any stated margin, and it's otherwise too close to tell if one is within that margin. Signs are counted likewise. A percentage is null where the mean size is within the margin. Agreement between methods doesn't show that they're right.", "quantities": [{"quantity": "C 1s binding energy from the Fermi level, in eV", "methods_and_checks": ["Plane-wave PAW DFT in VASP 6.6.1, as the difference of total energies with and without a core hole, corrected on a surface for the hole's periodic images. Each functional takes the same structure, which r²SCAN+rVV10 in our DFT code relaxed, mostly from a learned potential's proposal. Each element's binding energies are tied to one measured line, so the functionals' agreement on their size shows little, and it's their changes between members that test them. The runs have a frozen core, and on our test molecules r²SCAN's 2p shifts of Al, Si, P and S were on average 6 to 7% larger than all-electron PySCF's, by up to 0.6 eV, and some metals' were off by as large a share or more. A small shift whose initial- and final-state parts nearly cancel can be off by a larger one. A member with unlike atoms of an element gives the sort that its note names. Unless the quantity names an element, that atom can be of another element from one member to the next, as the one that binds comes first. Outside metals each face has its own zero, its vacuum level, so a change of binding energy between faces includes that of their potentials, and spectra wouldn't show it as it stands. Members can differ in their site and coverage, and their own records have the known errors."], "members": [{"member": "Co", "note": "1s of C in C5H5, bonded to H and 2 C, and to W of the surface; the mean of 2 at 283.66 and 2 at 284.21 in r²SCAN; its sort is unchecked against measurements", "r²SCAN": 283.93, "RPBE": 283.98, "PBEsol": 284.09}, {"member": "Ru", "note": "1s of C in C5H5, bonded to H and 2 C, and to W of the surface; the mean of 2 at 283.63 and 2 at 284.17 in r²SCAN; its sort is unchecked against measurements", "r²SCAN": 283.9, "RPBE": 283.94, "PBEsol": 284.06}], "agreement": {"margin": 0.1, "all methods": {"on_each_member's_sign": {"agree": 2, "disagree": 0}, "on_each_pair's_order": {"agree": 0, "disagree": 0, "too_close_to_tell": 1}}, "RPBE against r²SCAN": {"on_each_member's_sign": {"agree": 2, "disagree": 0}, "on_each_pair's_order": {"agree": 0, "disagree": 0, "too_close_to_tell": 1}, "mean_difference": 0.045, "mean_absolute_difference_as_percent_of_the_mean_size": 0.0, "mean_absolute_difference_in_changes_between_members_as_percent_of_their_mean_size": null}, "PBEsol against r²SCAN": {"on_each_member's_sign": {"agree": 2, "disagree": 0}, "on_each_pair's_order": {"agree": 0, "disagree": 0, "too_close_to_tell": 1}, "mean_difference": 0.16, "mean_absolute_difference_as_percent_of_the_mean_size": 0.1, "mean_absolute_difference_in_changes_between_members_as_percent_of_their_mean_size": null}}}, {"quantity": "shift from the substrate's own line, of a surface atom that the species has changed, in eV", "methods_and_checks": ["Plane-wave PAW DFT in VASP 6.6.1, as the difference of total energies with and without a core hole, corrected on a surface for the hole's periodic images. Each functional takes the same structure, which r²SCAN+rVV10 in our DFT code relaxed, mostly from a learned potential's proposal. Each element's binding energies are tied to one measured line, so the functionals' agreement on their size shows little, and it's their changes between members that test them. The runs have a frozen core, and on our test molecules r²SCAN's 2p shifts of Al, Si, P and S were on average 6 to 7% larger than all-electron PySCF's, by up to 0.6 eV, and some metals' were off by as large a share or more. A small shift whose initial- and final-state parts nearly cancel can be off by a larger one. A member with unlike atoms of an element gives the sort that its note names. Unless the quantity names an element, that atom can be of another element from one member to the next, as the one that binds comes first. Outside metals each face has its own zero, its vacuum level, so a change of binding energy between faces includes that of their potentials, and spectra wouldn't show it as it stands. Members can differ in their site and coverage, and their own records have the known errors."], "members": [{"member": "Co", "note": "4f7/2 of surface W bonded to 10 W, and to 2 C of the species; its sort is unchecked against measurements", "r²SCAN": -0.15, "RPBE": -0.14, "PBEsol": -0.13}, {"member": "Ru", "note": "4f7/2 of surface W bonded to 10 W, and to 2 C of the species; its sort is unchecked against measurements", "r²SCAN": -0.1, "RPBE": -0.1, "PBEsol": -0.1}], "agreement": {"margin": 0.1, "all methods": {"on_each_member's_sign": {"agree": 1, "disagree": 0, "too_close_to_tell": 1}, "on_each_pair's_order": {"agree": 0, "disagree": 0, "too_close_to_tell": 1}}, "RPBE against r²SCAN": {"on_each_member's_sign": {"agree": 1, "disagree": 0, "too_close_to_tell": 1}, "on_each_pair's_order": {"agree": 0, "disagree": 0, "too_close_to_tell": 1}, "mean_difference": 0.005, "mean_absolute_difference_as_percent_of_the_mean_size": 4.0, "mean_absolute_difference_in_changes_between_members_as_percent_of_their_mean_size": null}, "PBEsol against r²SCAN": {"on_each_member's_sign": {"agree": 1, "disagree": 0, "too_close_to_tell": 1}, "on_each_pair's_order": {"agree": 0, "disagree": 0, "too_close_to_tell": 1}, "mean_difference": 0.01, "mean_absolute_difference_as_percent_of_the_mean_size": 8.0, "mean_absolute_difference_in_changes_between_members_as_percent_of_their_mean_size": null}}}]}